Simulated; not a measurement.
{"film": "amorphous In–Ga–Zn oxide (In:Ga:Zn = 2:1:3)", "defect": "one added O", "series": "Added O atoms in amorphous In–Ga–Zn oxide (In:Ga:Zn = 2:1:3), from site to site", "method": "Plane-wave PAW DFT in our DFT code, at the one k-point (¼, ¼, ¼) and at the film's own fixed lattice. r²SCAN found the structures, with the middle of a smooth cutoff at 330 eV in the searches and then at 540 eV. HSE06, DD-PBE0 and HISS are single points at those structures, at 510 eV. DD-PBE0 has 1/ε∞ = 0.26 of exact exchange, by the film's calculated ε∞, and HISS is a double range-separated hybrid. An even number of electrons was relaxed without spin, and then tested for a lower magnetic state in r²SCAN, but in the hybrids only at a peroxide's saddles with a narrow gap. \"HSE06, relaxed\" is no single point, but has each structure converged again in HSE06. At each charge DFT relaxed starting structures about the site. Where a first round of those gave a form of the wanted sort, with an even number of electrons, a learned potential proposed more. The lowest form of that sort was taken, which needn't be the lowest in the cell. Where hops were searched, it then settled, step by step, into any lower minimum that it reaches with its charge kept, either over less than 0.2 eV or, if that minimum is no hop away, by a way no higher than its lowest hop. The film wasn't annealed about it. At −2 the added O is an oxide ion like the rest, and is taken to be the one that is left over when all O are matched to the perfect film's sites by the least movement. At 0 two O are bonded, as a peroxide. The first starts lay within about 3.5 Å of the chosen O, and were followed wherever they relaxed to. The charge −1, which has one hole within 4.2 Å of the added O, was searched from their forms. A single hole counts as trapped if two atoms have at least 0.45 of its spin in r²SCAN, by Hirshfeld's moments. r²SCAN tends to spread a hole, and to distort the film too little about it. It may find none where a hybrid would, and the hybrids' single points may bind one too weakly. That, or a missed form, would make the correlation energy U too low. So a hole was also relaxed in HSE06 directly, with the metals pushed back from one O near the defect, and the spin set there. It began from r²SCAN's lowest minimum, or from the form with no hole, and r²SCAN's starts may include its result. In \"HSE06, relaxed\", levels and comparisons between sites take the lower of the two forms, unless that hole went over 4.2 Å away. Where it's over 0.1 eV the lower, those comparisons leave out the other methods' values that involve this charge, as a film's means always do. They leave out those values in every method where HSE06's hole didn't stay at the defect, and r²SCAN's lies over 0.2 eV above one that spread or went elsewhere. A formation energy has the Fermi level at the same method's conduction edge, counts O from ½O₂ at rest, and has Kumagai and Oba's correction for a charge's images. A level (q/q′) is the Fermi level at which those charges' lowest forms tie. Unless they say otherwise, levels are counted from the same method's conduction edge in the perfect cell, with its atoms at rest, so a positive one is in the band. The valence edge is that cell's highest filled level, and a level under it means that the holes would rather be in the band. Two charges' forms may lie at different places, and what is calculated from both then includes the energy of that move. The edges are from a 2×2×2 mesh through Γ. Electrons that spread over more than a quarter of the atoms are the band's, and give no value. Atoms' charges and spins, lengths and harmonic wavenumbers are r²SCAN's, the last with all but the defect's own atoms held. A free energy adds the ideal gases, those atoms' modes and an O₂'s spin states, less the chosen O's three modes for each O of the film that those atoms include or replace, and no other change in the film's vibrations or edges. To see whether the glass itself had relaxed, each of r²SCAN's forms was undone and relaxed, which can miss a gain. A form one hop away wasn't, and may include one. It's the end of a hop that was recorded, and others may end lower. In, Ga and Zn count as bonded to O, F or N within 2.65, 2.35 and 2.5 Å, and to Cl within 0.35 more. Two anions are bonded within 2.1 Å, or 2.3 with Cl. A metal's count of O leaves out an added O₂. Its bond to O is broken or made if it passes that length by 0.15 Å on both sides. Coordinates are in Å from the middle of the defect's anions, or from the O that has most of a lone hole, as are a form's distances to the chosen site and to other forms. The film's change leaves out any atom that is added or taken out, with its bonds.", "film's_making": "The film is modelled by 7 cubic, periodic and stoichiometric cells of 162 atoms, with no surface and no hydrogen of their own. A learned potential cooled each from a melt, at 10 K/ps from 1,900 to 700 K, at no pressure. 3 more of this film's cells were dropped for beginning to crystallise. r²SCAN relaxed the cells to zero pressure, though a cube keeps a shear stress of about 1 GPa, and aged them: it put a vacancy (neutral, and +2) or a proton at each O, or a hydride beside each metal atom, relaxed, undid that and relaxed again, and kept any form that was over 0.04 eV lower with no O–O or metal–metal bond. A wider search can still find lower ones. A sputtered or ALD film isn't made so, and its structure may differ.", "known_errors": "At 30 sites of ten such defects in three compositions, r²SCAN's search was repeated with up to twice the starts and other random shakes. Of their 55 forms, 51 kept their energy within 0.05 eV. The other four differed by 0.3 to 0.5 eV (20 to 35% of r²SCAN's mean gap), two each way, so a search can miss a lower form. In cells four times as large, relaxed again in r²SCAN at the lower cutoff and with no new search, 55 formation energies moved by 0.13 eV, and 39 levels by 0.12 (root mean squares; both about 9% of that gap). Those of charged added O, of two holes and of two trapped electrons moved by up to 0.5. At the same structures, 16 r²SCAN levels differed in VASP by 0.04 eV, and 47 formation energies by 0.08 (root mean squares; 3 and 6% of that gap). From each method's conduction edge, 27 two-electron levels of added O, and of N, F or Cl in an O's place, lay on average 0.60 eV higher in r²SCAN than in the RPA with G₀W₀'s edge, and 0.42 higher in HSE06 (20 and 14% of G₀W₀'s gap). DD-PBE0's and HISS's differed from the RPA's by 2 and 4% of it (root mean squares).", "lab_check": "No energy or level of this defect in an amorphous film was compared with a measurement, so those and their trends with composition are unchecked. We found no sound measured energy of a peroxide of In, Ga or Zn. In crystals, the enthalpies of making Li₂O₂, SrO₂ and BaO₂ from their metals' oxides and O₂ were compared with measured ones, at 298 K and with r²SCAN's harmonic modes. HSE06's were too high by 0.29 eV for each added O (a root mean square; 49% of their size), which misses our bar of 0.2 eV, DD-PBE0's by 49%, HISS's by 41% and r²SCAN's by 27%. HSE06's changes between metals were off by 17% of the measured changes, within our bar of 50%. HSE06's gap of amorphous InGaZnO₄ is 21% under measured ones, and DD-PBE0's and HISS's are 8 to 9% over.", "cell": {"atoms": "In24 Ga12 Zn36 O90", "side_Å": 12.69, "film's_density_g/cm³": 6.06}, "site": "cell 3, site 135, an O that was chosen at random, apart from its cell's others", "cell's_gap_eV": {"r²SCAN": 1.1, "HSE06": 2.27, "DD-PBE0": 3.06, "HISS": 3.16, "HSE06, relaxed": 2.33}, "calculated_static_permittivity_in_the_correction": 14.4, "charges": [{"charge": "0", "starting_structures": "45", "it_is": "a peroxide ion", "bonds": ["O–O at 1.474 Å"], "its_anions": [{"atom": "O", "its_metals_(and_how_many_O_each_has)": "Zn at 1.90 Å (4 O), Zn at 2.05 Å (4 O)", "Bader_charge_e": -0.68}, {"atom": "O", "its_metals_(and_how_many_O_each_has)": "Zn at 2.08 Å (3 O), Zn at 2.12 Å (5 O), In at 2.14 Å (6 O)", "Bader_charge_e": -0.72}], "from_the_chosen_site_Å": 3.39, "film's_change": {"furthest_move": "O by 0.51 Å", "move_over_0.5_Å": "1 O", "bonds_broken": "1 Zn–O"}, "atoms_within_3.5_Å_xyz": "O 0.47 0.56 -0.09; O -0.47 -0.56 0.09; Zn 0.33 0.97 -2.10; Zn 2.29 0.38 0.42; Zn 0.17 -1.96 -1.31; In -2.43 0.29 0.16; Zn -0.52 -1.79 1.83; O -1.46 1.53 -1.57; O 0.03 -0.93 -2.83; O 0.58 -3.00 0.18; O 0.27 -0.48 3.04; O 3.01 -1.26 -0.32; O -2.48 -1.67 1.43; O -2.33 0.91 2.28; O -0.24 3.06 1.50; O 2.63 2.27 0.00", "its_own_atoms'_wavenumbers_cm⁻¹": [889, 542, 465, 356, 294, 221], "formation_energy_eV": {"r²SCAN": 0.72, "HSE06": 0.85, "DD-PBE0": 0.84, "HISS": 0.71, "HSE06, relaxed": 0.85}, "to_add_for_a_free_energy_eV": {"against": "0.2 bar of O₂"}}, {"charge": "−1", "starting_structures": "8, of which 5 trapped their charge on other atoms", "its_anions": [{"atom": "O", "its_metals_(and_how_many_O_each_has)": "In at 2.11 Å (6 O), In at 2.15 Å (5 O)", "Bader_charge_e": -0.88, "spin": 0.69}], "atoms_with_at_least_0.1_of_the_hole's_spin": [{"atom": "O", "its_metals_(and_how_many_O_each_has)": "In at 2.11 Å (6 O), In at 2.15 Å (5 O)", "Bader_charge_e": -0.88, "spin": 0.69, "is_the_defect's_own_atom": true}, {"atom": "O", "its_metals_(and_how_many_O_each_has)": "Ga at 1.88 Å (4 O), Zn at 1.97 Å (4 O), Zn at 2.06 Å (5 O), In at 2.25 Å (5 O)", "Bader_charge_e": -1.24, "spin": 0.13, "from_the_first_Å": 2.43, "is_the_defect's_own_atom": false}], "from_the_chosen_site_Å": 7.96, "film's_change": {"furthest_move": "O by 1.26 Å", "move_over_0.5_Å": "3 O and 1 Zn", "bonds_broken": "2 In–O, 1 Ga–O and 1 Zn–O", "bonds_made": "1 In–O and 2 Zn–O"}, "atoms_within_3.5_Å_xyz": "O 0.00 0.00 0.00; In -1.87 -0.73 0.63; In 1.90 0.49 -0.87; O 0.24 0.42 -2.38; O -0.57 -0.93 2.43; Zn -1.22 1.60 -1.77; In 1.23 0.02 2.45; O 2.61 -0.28 0.92; O -2.68 0.49 -0.97; O 1.20 -2.18 -1.75; O -1.31 2.83 -0.24; O -0.91 -2.98 0.61; O -2.40 1.00 1.87; Ga 0.02 -1.37 -2.90; O 0.63 2.05 2.42; O 2.17 2.53 -0.56", "formation_energy_eV": {"r²SCAN": -0.06, "HSE06": 0.04, "DD-PBE0": -0.33, "HISS": -0.68, "HSE06, relaxed": 0.02}, "of_which_the_images'_correction_in_r²SCAN_eV": 0.1, "the_hole_as_it_relaxed_in_HSE06_directly,_with_that_method's_lengths_and_spins": {"its_anions": [{"atom": "O", "its_metals_(and_how_many_O_each_has)": "In at 2.11 Å (6 O), In at 2.17 Å (5 O)", "spin": 0.78}], "atoms_with_at_least_0.1_of_the_hole's_spin": [{"atom": "O", "its_metals_(and_how_many_O_each_has)": "In at 2.11 Å (6 O), In at 2.17 Å (5 O)", "spin": 0.78, "is_the_defect's_own_atom": true}, {"atom": "O", "its_metals_(and_how_many_O_each_has)": "Ga at 1.88 Å (4 O), Zn at 1.98 Å (4 O), Zn at 2.06 Å (5 O), In at 2.24 Å (5 O)", "spin": 0.1, "from_the_first_Å": 2.4, "is_the_defect's_own_atom": false}], "from_the_chosen_site_Å": 7.99, "from_the_other_charges'_forms_Å": {"0": 7.5, "−2": 0.4}, "film's_change": {"furthest_move": "O by 1.27 Å", "move_over_0.5_Å": "4 O and 1 Zn", "bonds_broken": "3 In–O, 1 Ga–O and 2 Zn–O", "bonds_made": "1 In–O and 2 Zn–O"}, "formation_energy_eV": {"HSE06, relaxed": 0.02}}}, {"charge": "−2", "starting_structures": "48", "it_is": "an oxide ion", "its_anions": [{"atom": "O", "its_metals_(and_how_many_O_each_has)": "In at 2.07 Å (6 O), In at 2.08 Å (5 O), In at 2.21 Å (5 O)", "Bader_charge_e": -1.29}], "from_the_chosen_site_Å": 8.0, "film's_change": {"furthest_move": "O by 1.29 Å", "move_over_0.5_Å": "2 O, 1 Zn and 1 In", "bonds_broken": "2 In–O and 1 Ga–O", "bonds_made": "1 In–O and 3 Zn–O"}, "atoms_within_3.5_Å_xyz": "O 0.00 0.00 0.00; In -1.84 -0.85 0.44; In 1.72 0.27 -1.14; In 1.05 -0.17 1.94; O 2.63 -0.49 0.59; Zn -1.24 1.41 -1.99; O -0.73 -1.12 2.41; O 0.14 0.24 -2.80; O -2.74 0.34 -1.20; O 0.62 1.93 2.26; O -1.36 2.69 -0.48; O -2.47 0.87 1.65; O 1.12 -2.26 -1.93; O 2.09 2.33 -0.81; O -0.97 -3.11 0.41; Zn 1.09 3.10 0.73", "its_own_atoms'_wavenumbers_cm⁻¹": [627, 391, 232], "highest_filled_Kohn–Sham_level,_where_it's_over_the_valence_edge_and_lies_at_the_defect,_from_the_conduction_edge_eV": {"HSE06": -1.91, "DD-PBE0": -2.7, "HISS": -2.79, "HSE06, relaxed": -1.97}, "formation_energy_eV": {"r²SCAN": -0.94, "HSE06": -1.11, "DD-PBE0": -1.81, "HISS": -2.11, "HSE06, relaxed": -1.17}, "of_which_the_images'_correction_in_r²SCAN_eV": 0.42, "to_add_for_a_free_energy_eV": {"against": "0.2 bar of O₂", "100 °C": 0.38}}], "between_the_charges'_forms_in_r²SCAN_Å": {"0 and −1": 7.4, "0 and −2": 7.1, "−1 and −2": 0.3}, "levels_from_the_conduction_edge_eV": {"(0/−2)": {"r²SCAN": -0.83, "HSE06": -0.98, "DD-PBE0": -1.33, "HISS": -1.41, "HSE06, relaxed": -1.01}, "(0/−1)": {"r²SCAN": -0.78, "HSE06": -0.81, "DD-PBE0": -1.17, "HISS": -1.39, "HSE06, relaxed": -0.83}, "(−1/−2)": {"r²SCAN": -0.88, "HSE06": -1.15, "DD-PBE0": -1.48, "HISS": -1.43, "HSE06, relaxed": -1.19}}, "those_levels_over_the_valence_edge_eV": {"(0/−2)": {"r²SCAN": 0.27, "HSE06": 1.29, "DD-PBE0": 1.73, "HISS": 1.76, "HSE06, relaxed": 1.31}, "(0/−1)": {"r²SCAN": 0.32, "HSE06": 1.46, "DD-PBE0": 1.89, "HISS": 1.78, "HSE06, relaxed": 1.5}, "(−1/−2)": {"r²SCAN": 0.22, "HSE06": 1.12, "DD-PBE0": 1.58, "HISS": 1.73, "HSE06, relaxed": 1.13}}, "correlation_energy_U,_the_second_electron's_level_less_the_first's_eV": {"r²SCAN": -0.1, "HSE06": -0.34, "DD-PBE0": -0.31, "HISS": -0.05, "HSE06, relaxed": -0.36}, "stablest_of_these_charges_at_the_conduction_edge,_before_any_hop": {"r²SCAN": "−2", "HSE06": "−2", "DD-PBE0": "−2", "HISS": "−2", "HSE06, relaxed": "−2"}, "those_methods_agree_on_it": true, "note_on_the_runs": "A run of rough relaxations has up to four, with the time of all and the steps of the longest.", "run_times": ["rough r²SCAN relaxations of a search, in our DFT code, 39 runs (162 to 163 atoms): 70 to 2,140 s each on 4 vCPUs (AMD EPYC, Intel Xeon).", "relaxations with a learned potential, and not DFT, 2 runs (163 atoms): 7 to 8 s each on one shared H100.", "r²SCAN relaxation and single point, in our DFT code, 6 runs (162 to 163 atoms): 152 to 424 s each on 8 vCPUs (AMD EPYC, Intel Xeon).", "single points in HSE06, DD-PBE0, HISS, with the search for lower states, in our DFT code, 4 runs (162 to 163 atoms): 37 to 129 s each on one H100.", "HSE06 relaxation and single point, in our DFT code, 5 runs (162 to 163 atoms): 22 to 56 s each on one H100.", "r²SCAN force constants by finite differences, in our DFT code, 3 runs (162 to 163 atoms): 262 to 501 s each on 8 vCPUs (AMD EPYC, Intel Xeon).", "the molecule O₂ in each method, in our DFT code (2 atoms): 46 s on one H200.", "single points in r²SCAN, HSE06, DD-PBE0, HISS, with the search for lower states, in our DFT code (162 atoms): 111 s on one H100.", "single points in HSE06, with the search for lower states, in our DFT code (162 atoms): 37 s on one H100."]}